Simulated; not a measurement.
{"formula": "Ge4Te3S", "space_group": "P2/c", "property": "orbital make-up of the electronic states", "method": {"name": "r²SCAN+rVV10, with Löwdin's projections of the states", "program": "our DFT code", "known_error": "In our tests on 61 crystals, our DFT code and VASP agreed within 0.05 eV on a centre and 1 point on a share nine times in ten, but another choice of orbitals often changes a share by 10 to 60% of itself, and typically moves a centre by 0.1 eV, or by 0.3 for an early metal's d and 0.7 for a metal's p."}, "notes": ["Our DFT code projects the states on free atoms' orbitals, made orthogonal by Löwdin's method, and our own script averages over energy, so counts and shares are approximate.", "A shell's centre is the mean energy of the middle 80% of its filled states, over all its element's atoms, and its marks are the means around their 10% and 90% points. Its count includes its share of the bonds, so a formally empty shell has one too.", "Energies are from the valence-band top, and states are counted down to −17 eV. A shell may have gaps between its marks, so its centre is a mean and needn't be a level. Weight in a distant band can pull a mark far out, and the centre too.", "The shares of the highest filled and the lowest empty state are means over any states that are degenerate with them. Those within 0.3 eV can differ, since a flatter band nearby can outweigh that state.", "The rest of the states lies in shells that aren't named, such as most elements' outer s, or in no orbital, as between the atoms.", "These states are calculated without spin–orbit coupling, which would split Te 5p."], "caution": "The crystal's structure or ground state is in some doubt; see the notes after the results.", "structure": {"cell": {"a": 7.114, "b": 8.612, "c": 7.163, "beta": 110.44}, "sites": [["Ge", "4g", 0.2469, 0.1478, 0.4915], ["Ge", "4g", 0.2774, 0.3375, 0.0244], ["Te", "2e", 0, 0.3674, 0.25], ["Te", "2e", 0, 0.8782, 0.25], ["Te", "2f", 0.5, 0.622, 0.25], ["S", "2f", 0.5, 0.1541, 0.25]], "relaxed_in": "r²SCAN+rVV10", "starting_structure": "a calculated one from the Alexandria database"}, "values": {"filled_shells": {"Ge 4s": {"electrons_per_atom": 1.9, "centre_eV": -7.57, "lower_mark_eV": -11.4, "upper_mark_eV": -1.5}, "Ge 4p": {"electrons_per_atom": 2.1, "centre_eV": null, "lower_mark_eV": null, "upper_mark_eV": -1.5}, "Te 5s": {"electrons_per_atom": 1.8, "centre_eV": -11.64, "lower_mark_eV": -12.9, "upper_mark_eV": -6.8}, "Te 5p": {"electrons_per_atom": 4.1, "centre_eV": -3.31, "lower_mark_eV": -7.5, "upper_mark_eV": -1.1}, "S 3p": {"electrons_per_atom": 4.4, "centre_eV": -3.91, "lower_mark_eV": -7.7, "upper_mark_eV": -1.6}}, "shares_within_0.3_eV_of_the_valence_band_top_percent": {"Te 5p": 45, "Ge 4s": 26, "Ge 4p": 18, "S 3p": 8, "Te 5s": 1, "the rest": 3}, "shares_within_0.3_eV_of_the_conduction_band_bottom_percent": {"Ge 4p": 84, "Te 5s": 4, "Te 5p": 4, "S 3p": 1, "Ge 4s": 1, "the rest": 6}, "shares_of_the_highest_filled_state_percent": {"Te 5p": 46, "Ge 4s": 32, "S 3p": 10, "Ge 4p": 8, "Te 5s": 1, "the rest": 3}, "shares_of_the_lowest_empty_state_percent": {"Ge 4p": 92, "Te 5s": 2, "the rest": 6}}, "ground_state": {"method": "r²SCAN+rVV10", "program": "our DFT code", "energy_above_hull_meV_per_atom": 79, "magnetic_order": "none"}, "notes_on_the_results": {"notes": ["Part of Ge 4p lies far down, among the s bands, which pull its lower mark down to −11.5 eV, and can pull its centre too, which comes out at −4.29 eV, so neither is given as a value.", "The remaining notes are on the crystal's structure and ground state.", "In r²SCAN+rVV10, a gap as narrow as this crystal's is often half the real one, or less."]}, "run_times": {"this_property": ["Our DFT code, r²SCAN+rVV10 single point with density of states (16 atoms, 100 k-points, 567-point k-mesh for the density of states): 51 s on 16 vCPUs (AMD EPYC)."]}}